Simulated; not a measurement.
{"formula": "Mn2AlB2", "space_group": "P4/mbm", "property": "optical response and colour of a metal", "method": {"name": "r²SCAN", "program": "dft", "known_error": "In our tests on 21 metals, its reflectance near 633 nm missed the measured one by 4 percentage points in the median, but by 19 to 28 in copper, TiN and AuAl₂, and in an earlier test by 38 in VN."}, "notes": ["The spectrum is that of independent particles, without local fields or spin–orbit coupling. The free electrons' damping isn't calculated, but taken as 0.1 eV. The transitions between bands are smeared by 0.1 eV, and their lifetimes, which would smooth peaks and dips, are left out.", "A reflectance is a flat surface's at normal incidence, and the colour is that of its mirror reflection in daylight. They and ε are means over polarisations. The film is free-standing and has that mean ε, and the sunlight is AM1.5G. The sphere is far smaller than the wavelength, and a value for a range is a mean over photon energy.", "These are the figures of the magnetic order that is given, and can change much with that order. The plasma energy and colour can be far off if the moments are false.", "The remaining notes are on the crystal's structure and ground state.", "r²SCAN can give a metal moments that are too large, or that the real one lacks, and can choose the wrong order."], "caution": "Some of these results are doubtful; see the notes after them.", "values": {"unscreened_plasma_energy_of_free_electrons_eV": null, "polarisation_of_plasmon_and_onset": "none, as they are those of the mean ε", "lowest_plasmon_eV": null, "interband_onset_eV": null, "reflectance_percent": {"450 nm": 46, "550 nm": 53, "633 nm": 52, "650 nm": 51}, "permittivity_at_633_nm": {"ε1": 10, "ε2": 23}, "interband_ε2": {"0.5 eV": 29, "0.75 eV": 36, "1 eV": 27, "1.25 eV": 22, "1.5 eV": 23, "2 eV": 23, "3 eV": 13, "5 eV": 13}, "colour_CIELAB": {"L*": 77, "a*": -2, "b*": 7, "C*": 7}, "sunlight_absorbed_by_an_opaque_piece_percent": 49, "daylight_through_a_10_nm_film_percent": 21, "width_of_hyperbolic_range_eV": 0.0, "absorption_of_a_small_sphere_in_water_um2_per_um3": {"400 to 700 nm": 13, "700 to 1350 nm": 3.9}, "mean_interband_ε2_from_800_to_2500_nm": 27}, "structure": {"cell": {"a": 5.583, "c": 2.814}, "sites": [["Mn", "4g", 0.1704, 0.6704, 0], ["Al", "2b", 0, 0, 0.5], ["B", "4h", 0.3857, 0.8857, 0.5]], "relaxed_in": "r²SCAN", "starting_structure": "a calculated one from the Alexandria database"}, "ground_state": {"method": "r²SCAN", "program": "dft", "energy_above_hull_meV_per_atom": 39, "magnetic_order": "antiferromagnetic"}, "notes_on_the_results": {"notes": ["In this method it is a semimetal, whose few free carriers depend on how the Fermi level is smeared. Their plasma energy comes out about 1.4 eV (1.1 across c and 1.8 along c), which is too rough to count as a value, and the plasmon gets none either.", "Up to 8 eV, the mean ε₂ of the transitions between bands has local peaks of 35 at 0.8 eV and 15 at 5.2 eV. It is already over 1 at 0.3 eV, the lowest energy that is looked at, so no onset is given.", "At 633 nm, depending on the polarisation, it reflects 49% across c and 57% along c, a contrast of 7 points by the unrounded values.", "The absorption of a small sphere of it in water has no strong, clear peak between 0.5 and 5 eV. The sphere's plasmon needs ε₁ near −3.5 and a small ε₂.", "From 5.19 eV to 5.71 eV, ε₁ is negative for one polarisation and positive for another, and that is the widest of several such stretches. But to count as hyperbolic it has to be larger in size than ε₂ in both, and no such range is 0.05 eV wide. Within that stretch it comes nearest at 5.36 eV, where ε is 3.9 + 13i across c and −3.1 + 12i along c.", "The remaining notes are on the crystal's structure and ground state.", "The crystal lies 39 meV per atom above another structure of this formula, a measured one (COD 1534243) in space group Cmmm."]}, "run_times": {"this_property": ["r²SCAN single point with independent-particle optics (20 atoms, 490 k-points, 102 empty bands, spin-polarised): 27 min on 16 vCPUs (AMD EPYC)."]}}